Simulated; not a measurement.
{"property": "formation energy and charge levels of a defect in a 2D semiconductor or insulator", "host": "monolayer InSe (GaSe type)", "formula": "InSe", "defect": "vanadium (V) on a site of In beside a vacancy on a site of Se", "symbol": "V_In–v_Se", "series": ["Atoms on a site of In, beside a vacancy on a site of Se, in monolayer InSe, with what is put in changing", "Monolayers with V on the site of a cation beside a vacancy on the site of an anion, with the host changing"], "method": "Plane-wave PAW DFT in our DFT code, on a free-standing monolayer that repeats only in its plane, with no symmetry and no vibrations. r²SCAN+rVV10 made 125 rough relaxations in a cell of 36 sites at one k-point, from different sites, remade bonds, random moves and net spins, and from the lowest neutral shapes among 120 relaxations in a learned potential. The search had no starts from the learned potential PET-MAD. In 3,051 other cases its starts gave a neutral form over 0.1 eV (4% of a typical gap) below the other first starts' in 1.0%, and such a form of another defect in 2.4%. That test covered only neutral states. r²SCAN+rVV10 relaxed the lowest few at each charge in the main cell of 144 sites at Γ, and HSE06, which has no dispersion here, relaxed the lowest few of those, and each charge's shape at the next. r²SCAN+rVV10 also tried HSE06's lowest. rev-vdW-DF2 relaxed only r²SCAN+rVV10's lowest, or failing that HSE06's. Each of these three functionals has its own lattice, which is held. Forces were brought under 0.025 eV/Å. The charges from −2 to +2 were tried. The screened hybrid is a single point on HSE06's structure. It is r²SCAN with a share of exact exchange that follows the sheet's calculated screening, from 14% at short range to 100% at long range. Spin–orbit coupling is only in the values that name it, which are single points with any moment along the normal. Each listed charge's lowest state in the main cell was tested by our DFT code's search for lower electronic states. A charged cell is corrected to a lone defect by our own form of the dielectric-slab correction (after Komsa and others, Phys. Rev. X 4, 031044), with r²SCAN+rVV10's static polarisabilities and the far atoms' potentials.", "lab_check_and_known_error": "This kind missed its lab check for levels, sites and ionisation energies, and passed it for the type of doping. The levels were measured by tunnelling in Mo and W dichalcogenides on substrates, while these sheets are free, and are themselves uncertain by 0.1 to 0.35 eV. With spin–orbit shifts added, HSE06's one-electron levels missed 21 measured depths by 0.30 eV on average (14% of the gap, against a mark of 10%), mostly by being shallower, and ordered 87% of clearly different pairs rightly. Its charge transition levels missed 12 by 0.29 eV (15%), the screened hybrid's by 0.27 (14%), and both ordered only 55% rightly. HSE06 had the measured type of doping in 24 of 26 cases, and the site, shape or spin in 10 of 14, some of them measured on thicker crystals, and two hosts' ionisation energies missed by 3% on average. Before doubtful measurements were set aside those were 25 of 29, 10 of 15 and, for three hosts, 6%. No formation energy was checked against a measurement. In r²SCAN+rVV10, and mostly in Mo and W dichalcogenides, a cell about twice as large moved formation energies and levels by 0.02 eV on average (under 1% of the mean energy or gap), though a shallow carrier's can move by 0.2. In that functional VASP repeated 49 formation energies to 0.02 eV on average (0.7% of their mean size), and 99 levels to under 0.01 eV (0.3% of the gap). In 59 cases from across this kind, a search with three times the starts found an HSE06 state that was over 0.1 eV lower (4% of a typical gap) at 10 of 195 charges, by up to 0.85 eV, though at none in a Mo or W dichalcogenide.", "definitions": "A defect counts as named while its guests stay near their sites and no other atom leaves its own by most of a bond. Other defects of the same atoms, such as swaps, weren't searched in full. Charge transition levels are thermodynamic, between the lowest shapes and spins found at each charge, and include the weakly screened energy of charging a sheet in vacuum. Of the band gaps, only the screened hybrid's and G₀W₀'s have that energy too, so a level just beyond another method's edge (a negative depth) can be inside a free sheet's gap. The screened hybrid's depths can be a few tenths of an eV too large, as its gap is mostly wider than G₀W₀'s and lacks spin–orbit coupling. A substrate or a dielectric would narrow the gap, and make donors and acceptors shallower. A carrier spreads over the cell if its mean weight on the outer half of the atoms is over 60% of that on all. A charge that is only such a carrier isn't counted, and a method that doesn't hold a charge has no value for its levels. A defect that is positive at mid-gap acts as a donor, and one that is negative as an acceptor, while a neutral one may still be a deep trap. There two charges are given where a level lies within 0.1 eV, and a neutral defect's spread carrier counts as given up. The screening length is 2π times the in-plane polarisability. One-electron levels are Kohn–Sham eigenvalues above that method's valence band, aligned by the far atoms with no charge correction. They're among the ten bands on either side of the last filled one, less those that spread over the cell. Without spin or spin–orbit coupling each holds two electrons. HSE06's solid reservoirs have r²SCAN+rVV10's cells, which are scaled to its own minimum unless they hold layers, chains or molecules. In a limit that is rich in one of the host's elements, the monolayer sets the other's, and no further compound is considered. A method in which the monolayer is unstable against its elements has no such limits. Heights count from the bent sheet, and nearest atoms are in Å from the defect's middle, with z along the normal. Moments are Hirshfeld's. A small v is a vacancy.", "notes": ["HSE06 suits metals poorly, so its formation energies that rest on metallic vanadium are less sure, though the levels don't rest on that. In HSE06, r²SCAN+rVV10 and rev-vdW-DF2 that metal has a cohesion of about 3.5, 4.9 and 5.6 eV an atom.", "In HSE06 and r²SCAN+rVV10 neutral V_In–v_Se is metastable, since the same atoms are lower as another defect, which is described at the end. No barrier between them was calculated, and no other neutral value is of that form.", "V_In–v_Se(+1) ended with another shape in rev-vdW-DF2 than it started with.", "V_In–v_Se(0) is counted, in r²SCAN+rVV10 and the runs that start from it, with another shape. There: One V lies 0.16 Å outwards and 0.34 Å sideways from a site of In, with 2 Se at 2.45 Å and 3 In at 2.80 and 3.31 (×2) Å. A site of Se is empty, and around it In–In is 3.21 Å, against 4.01 Å in the perfect sheet. The two sites are 2.65 Å apart. Of the host's atoms, these have drawn together: In–In from 4.01 to 3.21 Å.", "V_In–v_Se(0) has opposed moments in HSE06, which favours them, so it may be a broken-symmetry stand-in for the true spin state. Its largest moment is 2.8 μB there, and 2.4 in r²SCAN+rVV10.", "In the screened hybrid the charge +2 isn't listed as stable, since it's the lowest only at Fermi levels where the perfect sheet itself traps carriers, or within 0.05 eV of those.", "In the screened hybrid the charge -2 is stable over less than 0.15 eV, which is within the method's error."], "host_values": {"lattice_constants_Å": {"HSE06": [4.039], "r²SCAN+rVV10": [4.007], "rev-vdW-DF2": [4.049]}, "bonds_in_HSE06_Å": {"In–Se": [2.65], "In–In": [2.8]}, "band_gap_eV": {"HSE06": 2.27, "screened hybrid": 3.18, "r²SCAN+rVV10": 2.07, "rev-vdW-DF2": 1.46, "r²SCAN+rVV10 with spin–orbit coupling": 2.05, "G₀W₀ from r²SCAN, on HSE06's structure": 3.02}, "valence_band_from_the_vacuum_eV": {"HSE06": -6.43, "screened hybrid": -6.95, "r²SCAN+rVV10": -6.27, "rev-vdW-DF2": -6.16, "r²SCAN+rVV10 with spin–orbit coupling": -6.24}, "static_screening_length_in_r²SCAN+rVV10_Å": 40.1, "carriers_trapped_by_the_perfect_sheet": {"about": "In the same cells and methods, the sheet with no defect was searched for a pair of holes or of electrons that traps itself, from joined atoms and broken bonds, and in HSE06 for a single carrier, from a few distortions. A positive depth means that they are lower trapped than in the band, and a negative one that the state is metastable. No barrier to trapping was calculated, and none of this was checked against a measurement.", "states": [{"carriers": "a hole", "structure_in_HSE06": "No bond is made or broken. The largest moment is 0.09 μB, on Se.", "transition": "(+1/0)", "above_the_valence_band_eV": {"HSE06": -0.24, "screened hybrid": 0.2}}, {"carriers": "two holes", "structure_in_HSE06": "One In lies 1.09 Å outwards from a site of In, with 3 Se at 2.52 Å. One In lies 1.09 Å outwards from a site of In, with 3 Se at 2.52 Å. Those two sites are 2.80 Å apart, one above the other.", "transition": "(+2/0)", "above_the_valence_band_eV": {"HSE06": -0.41, "screened hybrid": -0.05, "r²SCAN+rVV10": -0.74}}]}, "formation_energy_eV_per_formula_unit": {"HSE06": -1.29, "r²SCAN+rVV10": -1.2, "rev-vdW-DF2": -0.89}}, "formation_energy_when_neutral_eV": {"caution": "Some of these results are doubtful; see the notes after them.", "from non-magnetic bcc V, solid In (I4/mmm) and solid Se (P3_121)": {"HSE06": 3.08, "r²SCAN+rVV10": 3.71, "rev-vdW-DF2": 3.72}, "on the two limits": "They are lower bounds, since a guest's own compounds with the host's elements may form first, which can raise them by several eV.", "In-rich, with V from non-magnetic bcc V": {"HSE06": 1.79, "r²SCAN+rVV10": 2.51, "rev-vdW-DF2": 2.83}, "Se-rich, with V from non-magnetic bcc V": {"HSE06": 1.79, "r²SCAN+rVV10": 2.51, "rev-vdW-DF2": 2.83}, "notes_on_the_results": {"caution": ["At the charge 0, r²SCAN+rVV10 has another shape or spin than HSE06, and rev-vdW-DF2 starts from that. At the charge 0 the same atoms were 0.3 eV lower as another defect, in HSE06, which isn't counted."]}}, "energy_to_part_it_into_its_two_neutral_defects_eV": {"HSE06": -0.48, "r²SCAN+rVV10": -0.51, "rev-vdW-DF2": -0.56}, "charge_with_the_Fermi_level_at_mid_gap": {"HSE06": "0", "screened hybrid": "0", "r²SCAN+rVV10": "0", "rev-vdW-DF2": "0"}, "charges_stable_within_the_gap": {"HSE06": [1, 0, -1], "screened hybrid": [1, 0, -1, -2]}, "charge_transition_levels": [{"transition": "(+2/+1)", "from_the_vacuum_eV": {"HSE06": -6.74, "screened hybrid": -6.83, "r²SCAN+rVV10": -6.58, "rev-vdW-DF2": -6.39, "r²SCAN+rVV10 with spin–orbit coupling": -6.57}, "above_the_valence_band_eV": {"HSE06": -0.31, "screened hybrid": 0.11, "r²SCAN+rVV10": -0.31, "rev-vdW-DF2": -0.24, "r²SCAN+rVV10 with spin–orbit coupling": -0.33}, "below_the_conduction_band_eV": {"HSE06": 2.58, "screened hybrid": 3.07, "r²SCAN+rVV10": 2.38, "rev-vdW-DF2": 1.7, "r²SCAN+rVV10 with spin–orbit coupling": 2.38}, "notes_on_the_results": {"caution": ["In HSE06 and the screened hybrid the perfect sheet's own level for trapped holes is deeper than this one or within 0.2 eV of it, so in this step the defect holds them little better, if at all."]}}, {"transition": "(+1/0)", "caution": "Some of these results are doubtful; see the notes after them.", "from_the_vacuum_eV": {"HSE06": -5.62, "screened hybrid": -5.77, "r²SCAN+rVV10": -6.08, "rev-vdW-DF2": -6.1, "r²SCAN+rVV10 with spin–orbit coupling": -6.08}, "above_the_valence_band_eV": {"HSE06": 0.82, "screened hybrid": 1.18, "r²SCAN+rVV10": 0.19, "rev-vdW-DF2": 0.06, "r²SCAN+rVV10 with spin–orbit coupling": 0.16}, "below_the_conduction_band_eV": {"HSE06": 1.45, "screened hybrid": 2.0, "r²SCAN+rVV10": 1.88, "rev-vdW-DF2": 1.4, "r²SCAN+rVV10 with spin–orbit coupling": 1.88}, "notes_on_the_results": {"caution": ["At the charge 0, r²SCAN+rVV10 has another shape or spin than HSE06, and rev-vdW-DF2 starts from that. At the charge 0 the same atoms were 0.3 eV lower as another defect, in HSE06, which isn't counted."]}}, {"transition": "(0/-1)", "caution": "Some of these results are doubtful; see the notes after them.", "from_the_vacuum_eV": {"HSE06": -5.19, "screened hybrid": -5.25, "r²SCAN+rVV10": -5.02, "rev-vdW-DF2": -4.94, "r²SCAN+rVV10 with spin–orbit coupling": -5.01}, "above_the_valence_band_eV": {"HSE06": 1.24, "screened hybrid": 1.69, "r²SCAN+rVV10": 1.25, "rev-vdW-DF2": 1.21, "r²SCAN+rVV10 with spin–orbit coupling": 1.23}, "below_the_conduction_band_eV": {"HSE06": 1.03, "screened hybrid": 1.49, "r²SCAN+rVV10": 0.82, "rev-vdW-DF2": 0.25, "r²SCAN+rVV10 with spin–orbit coupling": 0.82}, "notes_on_the_results": {"caution": ["At the charge 0, r²SCAN+rVV10 has another shape or spin than HSE06, and rev-vdW-DF2 starts from that. At the charge 0 the same atoms were 0.3 eV lower as another defect, in HSE06, which isn't counted."]}}, {"transition": "(-1/-2)", "from_the_vacuum_eV": {"HSE06": -3.72, "screened hybrid": -3.8, "r²SCAN+rVV10": -3.82, "rev-vdW-DF2": -3.98, "r²SCAN+rVV10 with spin–orbit coupling": -3.81}, "above_the_valence_band_eV": {"HSE06": 2.71, "screened hybrid": 3.15, "r²SCAN+rVV10": 2.45, "rev-vdW-DF2": 2.18, "r²SCAN+rVV10 with spin–orbit coupling": 2.43}, "below_the_conduction_band_eV": {"HSE06": -0.45, "screened hybrid": 0.03, "r²SCAN+rVV10": -0.38, "rev-vdW-DF2": -0.71, "r²SCAN+rVV10 with spin–orbit coupling": -0.38}}], "agreement_of_the_methods": "HSE06, r²SCAN+rVV10 and rev-vdW-DF2 agree on the sign of the formation energy from the elements, and span 0.64 eV, or 17% of the largest. HSE06, screened hybrid, r²SCAN+rVV10 and rev-vdW-DF2 agree on its charge at mid-gap. From the vacuum, the 4 functionals' (+2/+1) levels span 0.44 eV, or 19% of HSE06's gap. From the vacuum, the 4 functionals' (+1/0) levels span 0.48 eV, or 21% of HSE06's gap. From the vacuum, the 4 functionals' (0/-1) levels span 0.31 eV, or 14% of HSE06's gap. From the vacuum, the 4 functionals' (-1/-2) levels span 0.26 eV, or 11% of HSE06's gap.", "states": [{"charge": 2, "method": "HSE06", "net_spin_μB": 2, "structure": "One V lies 1.75 Å from the sheet's middle plane, in a hollow, with 3 Se at 2.40 (×2) and 2.62 Å and 3 In at 2.89 and 3.07 (×2) Å. A site of In is empty, and around it Se–Se is 4.35 Å, against 4.04 Å in the perfect sheet. A site of Se is empty, and around it In–In is 5.04 Å, against 4.04 Å in the perfect sheet. The two sites are 2.64 Å apart.", "largest_moments_μB": ["V 2.12", "In -0.05"], "Bader_charges_e": ["V +1.24"], "one_electron_levels_in_the_gap_eV": {"HSE06": ["1.64: up, empty, 56% on V, 29% on Se, 15% on In", "1.74: up, empty, 53% on V, 25% on In, 22% on Se", "2.02: up, empty, 52% on In, 35% on Se, 13% on V", "2.15: up, empty, 46% on In, 30% on Se, 25% on V", "1.99: down, empty, 71% on In, 27% on Se"], "r²SCAN+rVV10 with spin–orbit coupling": ["0.05: filled", "1.09: empty", "1.18: empty", "1.56: empty", "1.63: empty", "1.76: empty", "1.87: empty", "2.04: empty"]}, "charge_correction_eV": 2.64, "nearest_atoms": ["V 0.00 -1.91 1.71", "In 0.00 -0.71 -0.92", "Se 2.18 -1.47 2.62", "Se -2.18 -1.47 2.62", "Se 0.00 -4.46 2.32", "In 2.38 -3.77 1.17", "In -2.38 -3.77 1.17", "In 2.52 3.55 1.27", "In -2.52 3.55 1.27", "Se -2.03 5.62 2.75", "Se 2.03 5.62 2.75", "Se 0.00 1.79 -2.16", "Se -4.10 2.11 2.73", "Se 4.10 2.11 2.73"], "next_states_found": [{"higher_by_eV": {"HSE06": 0.13}, "net_spin_μB": 2, "structure": "One V lies 0.21 Å outwards and 0.73 Å sideways from a site of In, with 2 Se at 2.35 and 2.37 Å and 2 In at 2.84 and 3.51 Å. A site of Se is empty, and around it In–In is 4.96 Å, against 4.04 Å in the perfect sheet. The two sites are 2.64 Å apart."}, {"higher_by_eV": {"HSE06": 0.37}, "net_spin_μB": 4, "structure": "One V lies 0.39 Å inwards and 1.21 Å sideways from a site of In, with 2 Se at 2.49 Å and 3 In at 2.95 and 3.19 (×2) Å. A site of Se is empty, and around it In–In is 4.94 Å, against 4.04 Å in the perfect sheet. The two sites are 2.64 Å apart."}]}, {"charge": 1, "method": "HSE06", "net_spin_μB": 3, "structure": "One V lies 0.36 Å outwards and 0.21 Å sideways from a site of In, with 2 Se at 2.49 Å and 1 In at 2.83 Å. A site of Se is empty, and around it In–In is 4.87 Å, against 4.04 Å in the perfect sheet. The two sites are 2.64 Å apart.", "largest_moments_μB": ["V 2.90"], "Bader_charges_e": ["V +1.03"], "one_electron_levels_in_the_gap_eV": {"HSE06": ["1.74: up, empty, 65% on In, 24% on Se, 11% on V", "2.26: up, empty, 49% on In, 28% on V, 22% on Se", "1.78: down, empty, 68% on In, 26% on Se, 6% on V"], "r²SCAN+rVV10 with spin–orbit coupling": ["0.12: filled", "0.21: filled", "0.25: filled", "1.21: empty", "1.28: empty", "1.58: empty", "1.92: empty", "1.97: empty"]}, "charge_correction_eV": 0.67, "nearest_atoms": ["V 0.00 -1.27 1.76", "In 0.00 -1.12 -1.07", "Se 2.09 -2.25 2.70", "Se -2.09 -2.25 2.69", "In -2.44 2.66 1.08", "In 2.44 2.66 1.08", "In 2.02 -4.57 1.41", "In -2.02 -4.57 1.41", "Se -2.01 4.73 2.59", "Se 2.01 4.73 2.59", "Se 4.01 1.29 2.61", "Se -4.01 1.29 2.61", "In 4.04 -1.08 1.36", "In -4.04 -1.08 1.36"], "next_states_found": [{"higher_by_eV": {"HSE06": 0.28}, "net_spin_μB": 3, "structure": "One V lies 1.89 Å from the sheet's middle plane, with 3 Se at 2.51 (×2) and 2.86 Å and 3 In at 2.91 and 3.11 (×2) Å. A site of In is empty, and around it Se–Se is 4.71 Å, against 4.04 Å in the perfect sheet. A site of Se is empty, and around it In–In is 5.05 Å, against 4.04 Å in the perfect sheet. The two sites are 2.64 Å apart."}, {"higher_by_eV": {"HSE06": 0.64}, "net_spin_μB": 1, "structure": "One V lies 0.18 Å outwards from a site of In, with 2 Se at 2.40 and 2.42 Å and 1 In at 2.84 Å. A site of Se is empty, and around it In–In is 3.71 Å, against 4.04 Å in the perfect sheet. The two sites are 2.64 Å apart. Its moments are opposed (a broken-symmetry state), so this isn't a true gap between multiplets."}]}, {"charge": 0, "method": "HSE06", "net_spin_μB": 2, "structure": "One V lies 0.26 Å outwards and 0.10 Å sideways from a site of In, with 2 Se at 2.51 Å and 1 In at 2.83 Å. A site of Se is empty, and around it In–In is 3.52 Å, against 4.04 Å in the perfect sheet. The two sites are 2.65 Å apart.", "largest_moments_μB": ["V 2.77", "In -0.18", "In -0.18", "In -0.07", "In -0.07", "Se -0.06"], "Bader_charges_e": ["V +1.02"], "one_electron_levels_in_the_gap_eV": {"HSE06": ["0.05: up, filled, 65% on Se, 33% on In", "1.24: up, empty, 57% on In, 30% on Se, 13% on V", "2.23: up, empty, 43% on In, 31% on V, 26% on Se", "0.04: down, filled, 63% on Se, 33% on In", "0.49: down, filled, 57% on In, 37% on Se, 6% on V", "2.21: down, empty, 58% on In, 33% on Se, 9% on V"], "r²SCAN+rVV10 with spin–orbit coupling": ["0.08: filled", "0.22: filled", "0.32: filled", "1.04: empty", "1.22: empty", "1.59: empty", "1.62: empty"]}, "nearest_atoms": ["V 0.00 -1.12 1.60", "Se 1.96 -2.34 2.57", "Se -1.96 -2.34 2.57", "In -1.76 2.23 1.24", "In 1.76 2.24 1.23", "In 0.00 -1.21 -1.23", "Se 3.83 1.14 2.52", "Se -3.83 1.13 2.53", "Se -1.96 4.53 2.56", "Se 1.97 4.53 2.56", "In 3.99 -1.22 1.32", "In -3.99 -1.22 1.32", "In 1.99 -4.69 1.35", "In -1.99 -4.69 1.35"], "next_states_found": [{"higher_by_eV": {"HSE06": 0.02}, "net_spin_μB": 2, "structure": "One V lies 0.16 Å outwards and 0.29 Å sideways from a site of In, with 2 Se at 2.47 Å and 3 In at 2.85 and 3.44 (×2) Å. A site of Se is empty, and around it In–In is 3.27 Å, against 4.04 Å in the perfect sheet. The two sites are 2.64 Å apart. Of the host's atoms, these have drawn together: In–In from 4.04 to 3.27 Å."}, {"higher_by_eV": {"HSE06": 0.05}, "net_spin_μB": 4, "structure": "One V lies 0.32 Å outwards and 0.12 Å sideways from a site of In, with 2 Se at 2.52 Å and 1 In at 2.84 Å. A site of Se is empty, and around it In–In is 3.64 Å, against 4.04 Å in the perfect sheet. The two sites are 2.65 Å apart."}]}, {"charge": -1, "method": "HSE06", "net_spin_μB": 3, "structure": "One V lies 0.31 Å outwards and 0.27 Å sideways from a site of In, with 2 Se at 2.55 Å and 3 In at 2.85 and 3.50 (×2) Å. A site of Se is empty, and around it In–In is 3.11 Å, against 4.04 Å in the perfect sheet. The two sites are 2.64 Å apart. Of the host's atoms, these have drawn together: In–In from 4.04 to 3.11 Å.", "largest_moments_μB": ["V 2.88"], "Bader_charges_e": ["V +1.03"], "one_electron_levels_in_the_gap_eV": {"HSE06": ["0.06: up, filled, 62% on Se, 33% on In, 5% on V", "0.11: up, filled, 57% on Se, 28% on In, 14% on V", "0.16: up, filled, 61% on Se, 32% on In, 7% on V", "0.69: up, filled, 52% on In, 34% on Se, 14% on V", "2.25: up, empty, 46% on In, 28% on Se, 26% on V", "0.01: down, filled, 63% on Se, 36% on In", "0.13: down, filled, 66% on Se, 34% on In", "0.23: down, filled, 52% on Se, 37% on In, 11% on V", "0.61: down, filled, 54% on In, 40% on Se, 6% on V"], "r²SCAN+rVV10 with spin–orbit coupling": ["0.10 (×2): filled", "0.12: filled", "0.23: filled", "0.27: filled", "0.42: filled", "0.52 (×2): filled", "0.78: filled", "1.72: empty", "1.96: empty"]}, "charge_correction_eV": 0.67, "nearest_atoms": ["V 0.00 -1.03 1.67", "In -1.56 2.08 1.31", "In 1.56 2.08 1.30", "Se -1.93 -2.42 2.58", "Se 1.92 -2.43 2.59", "In 0.00 -1.18 -1.17", "Se 3.76 1.05 2.54", "Se -3.77 1.05 2.54", "Se -1.95 4.44 2.54", "Se 1.94 4.44 2.54", "In 3.95 -1.30 1.34", "In -3.95 -1.30 1.34", "In -1.98 -4.76 1.38", "In 1.97 -4.76 1.37"], "next_states_found": [{"higher_by_eV": {"HSE06": 0.64}, "net_spin_μB": 5, "structure": "One V lies 0.33 Å outwards and 0.62 Å sideways from a site of In, with 2 Se at 2.62 Å and 3 In at 2.82 and 3.19 (×2) Å. A site of Se is empty, and around it In–In is 3.79 Å, against 4.04 Å in the perfect sheet. The two sites are 2.64 Å apart."}]}, {"charge": -2, "method": "HSE06", "net_spin_μB": 4, "structure": "One V lies 0.35 Å outwards and 0.58 Å sideways from a site of In, with 2 Se at 2.63 Å and 3 In at 2.85 and 3.03 (×2) Å. A site of Se is empty, and around it In–In is 3.28 Å, against 4.04 Å in the perfect sheet. The two sites are 2.64 Å apart.", "largest_moments_μB": ["V 3.12", "In 0.17", "In 0.17", "In 0.06", "In 0.06", "Se 0.05", "Se 0.05"], "Bader_charges_e": ["V +0.91"], "one_electron_levels_in_the_gap_eV": {"HSE06": ["0.06: up, filled, 64% on Se, 35% on In", "0.15: up, filled, 60% on Se, 31% on In, 9% on V", "0.18: up, filled, 38% on Se, 36% on V, 26% on In", "0.34: up, filled, 47% on Se, 32% on In, 21% on V", "0.42 (×2): up, filled, 50% on V, 32% on Se, 18% on In", "0.80: up, filled, 36% on In, 34% on V, 30% on Se", "1.33: up, filled, 46% on In, 28% on Se, 26% on V", "0.08 (×2): down, filled, 64% on Se, 36% on In", "0.09: down, filled, 64% on Se, 36% on In", "0.23: down, filled, 65% on Se, 35% on In", "0.55: down, filled, 50% on Se, 40% on In, 11% on V", "0.85: down, filled, 54% on In, 39% on Se, 7% on V"], "r²SCAN+rVV10 with spin–orbit coupling": ["0.01: filled", "0.06 (×4): filled", "0.09 (×2): filled", "0.19: filled", "0.24: filled", "0.34: filled", "0.49: filled", "0.54: filled", "0.76: filled", "0.96: filled", "1.05: filled", "1.24: filled", "1.32: filled"]}, "charge_correction_eV": 2.7, "nearest_atoms": ["V 0.00 -0.87 1.74", "In -1.64 1.65 1.35", "In 1.64 1.65 1.35", "Se -1.91 -2.47 2.59", "Se 1.90 -2.47 2.59", "In 0.00 -1.22 -1.09", "Se -1.96 4.16 2.52", "Se 1.95 4.16 2.52", "In -1.97 -4.81 1.42", "In 1.96 -4.81 1.42", "In 3.97 -1.43 1.38", "In -3.97 -1.43 1.38", "Se 3.97 0.89 2.60", "Se -3.98 0.89 2.60"], "next_states_found": [{"higher_by_eV": {"HSE06": 0.26}, "net_spin_μB": 2, "structure": "One V lies 0.34 Å outwards and 0.53 Å sideways from a site of In, with 2 Se at 2.59 and 2.62 Å and 3 In at 2.84 and 3.08 (×2) Å. A site of Se is empty, and around it In–In is 3.34 Å, against 4.04 Å in the perfect sheet. The two sites are 2.64 Å apart."}]}], "lowest_neutral_shapes_of_the_search": [{"method": "r²SCAN+rVV10, roughly, in the small cell", "above_the_lowest_eV": 0.0, "net_spin_μB": 2, "structure": "One V lies 0.18 Å outwards and 0.36 Å sideways from a site of In, with 2 Se at 2.46 and 2.49 Å and 3 In at 2.79, 3.30 and 3.43 Å. A site of Se is empty, and around it In–In is 3.25 Å, against 4.01 Å in the perfect sheet. The two sites are 2.64 Å apart. Of the host's atoms, these have drawn together: In–In from 4.01 to 3.25 Å."}, {"method": "r²SCAN+rVV10, roughly, in the small cell", "above_the_lowest_eV": 0.13, "net_spin_μB": 4, "structure": "One V lies 0.34 Å outwards and 0.45 Å sideways from a site of In, with 2 Se at 2.51 and 2.54 Å and 3 In at 2.78, 3.37 and 3.44 Å. A site of Se is empty, and around it In–In is 3.63 Å, against 4.01 Å in the perfect sheet. The two sites are 2.64 Å apart."}, {"method": "r²SCAN+rVV10, roughly, in the small cell", "above_the_lowest_eV": 0.33, "net_spin_μB": 2, "structure": "One In lies 0.57 Å inwards and 1.27 Å sideways from a site of In, with 3 Se at 2.55, 2.97 and 3.07 Å, 1 V at 2.59 Å and 2 In at 3.22 and 3.24 Å. One V lies 1.18 Å inwards and 1.09 Å sideways from a site of In, with 4 Se at 2.51, 2.53, 2.68 and 2.71 Å and 4 In at 2.59, 3.49 (×2) and 3.53 Å. Around a taken site of In, Se–Se has closed from 4.01 to 3.47 Å. Around a taken site of In, Se–Se has closed from 4.01 to 3.32 Å. A site of Se is empty, and around it In–In is 2.98 Å, against 4.01 Å in the perfect sheet. Of the host's atoms, these have drawn together: In–In from 4.01 to 2.98 Å."}, {"method": "r²SCAN+rVV10, roughly, in the small cell", "above_the_lowest_eV": 0.52, "net_spin_μB": 2, "structure": "One V lies 1.65 Å from the sheet's middle plane, with 3 Se at 2.40 (×2) and 2.73 Å and 3 In at 2.89, 3.06 and 3.14 Å. A site of In is empty, and around it Se–Se is 4.33 Å, against 4.01 Å in the perfect sheet. A site of Se is empty, and around it In–In is 2.97 Å, against 4.01 Å in the perfect sheet. The two sites are 2.64 Å apart. Of the host's atoms, these have drawn together: In–In from 4.01 to 2.97 Å."}], "the_same_neutral_atoms_as_another_defect": {"lower_by_eV": {"HSE06": 0.28, "r²SCAN+rVV10": 0.13}, "method": "HSE06", "net_spin_μB": 2, "structure": "One In lies 1.07 Å inwards and 0.62 Å sideways from a site of Se, with 2 In at 2.95 Å, 3 Se at 2.96 and 3.01 (×2) Å and 1 V at 3.05 Å. One Se lies 1.26 Å inwards and 0.39 Å sideways from a site of Se, with 1 V at 2.66 Å and 3 In at 2.69 (×2) and 2.96 Å. One V lies 1.05 Å inwards and 0.56 Å sideways from a site of In, with 5 Se at 2.65 (×3) and 2.76 (×2) Å and 1 In at 3.05 Å. A site of In is empty, and around it Se–Se is 3.33 Å, against 4.04 Å in the perfect sheet. The sheet bends by 0.2 Å across the cell."}, "run_times": ["r²SCAN+rVV10 single point in our DFT code (36 atoms): 12 s on 4 vCPUs (AMD EPYC).", "r²SCAN+rVV10 rough relaxations of the search, up to eight in turn, in our DFT code, 27 runs (35 atoms): 139 to 3,368 s each on 4 vCPUs (AMD EPYC 9755).", "relaxations with a learned potential, and not DFT (35 atoms): 5 s on one shared H100.", "r²SCAN+rVV10 single point in our DFT code, 7 runs (143 to 144 atoms): 79 to 460 s each on 16 vCPUs (AMD EPYC, AMD EPYC 9755).", "r²SCAN+rVV10 relaxation in our DFT code, 23 runs (143 atoms): 588 to 2,624 s each on 16 vCPUs (AMD EPYC 9755, Intel Xeon Platinum 8488C).", "HSE06 single point in our DFT code (144 atoms): 15 s on one H200.", "HSE06 relaxation in our DFT code, 27 runs (143 atoms): 26 to 90 s each on one H100.", "r²SCAN+rVV10 search for a lower electronic state in our DFT code, 6 runs (143 atoms): 1,036 to 1,704 s each on 16 vCPUs (AMD EPYC 9755).", "HSE06 search for a lower electronic state in our DFT code, 7 runs (143 atoms): 73 to 99 s each on one H100.", "screened hybrid single point in our DFT code (144 atoms): 53 s on one H200.", "screened hybrid single point with a search for a lower electronic state in our DFT code, 5 runs (143 atoms): 213 to 239 s each on one H100.", "rev-vdW-DF2 single point in our DFT code (144 atoms): 48 s on 16 vCPUs (AMD EPYC).", "rev-vdW-DF2 relaxation with a search for a lower electronic state in our DFT code, 5 runs (143 atoms): 779 to 1,291 s each on 16 vCPUs (AMD EPYC 9755).", "r²SCAN+rVV10 spin–orbit single point in our DFT code (144 atoms): 18 s on one H200.", "r²SCAN+rVV10 spin–orbit single point with a search for a lower electronic state in our DFT code, 5 runs (143 atoms): 58 to 87 s each on one H100."]}